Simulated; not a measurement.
{"formula": "Cu2CdSiS4", "space_group": "I-42m", "property": "Seebeck coefficient against doping and temperature", "of": {"carriers": "electrons"}, "method": {"name": "Boltzmann equation at a constant relaxation time, on HSE06's bands with spin–orbit coupling, as our own script fitted them to its levels and r²SCAN's", "program": "The DFT code and BoltzTraP2 26.3.1", "known_error": "In our only tests with gaps over 1 eV in r²SCAN, on three oxides and TiCoSb, whose gaps reach 2.2 eV, it fell short of all 14 measured coefficients, typically by a third."}, "notes": ["BoltzTraP2 interpolated the bands from 192 k-points that symmetry leaves distinct, and misses further points near the edges by about 2 meV.", "Each mass is that of one parabolic band with as many electrons and the same conductivity or Seebeck coefficient.", "The values without an axis are for grains of all orientations side by side.", "While one sign of carrier conducts, the coefficient depends on how the relaxation time changes with energy, and not on its length. The second set of values has scattering in proportion to the density of states, which in doped crystals missed measurements by more, nearly always falling short, and sometimes had the wrong sign.", "Doping only moves the Fermi level in the static crystal's bands, which is crude at 10²¹ per cm³. Phonon drag and polarons are left out, and whether the crystal can be so doped or so heated isn't calculated.", "The remaining notes are on the crystal's structure and ground state.", "r²SCAN puts Cu's and Ag's filled d levels too high, so such a compound's gap is typically 0.6 to 1.1 eV too narrow, and can close."], "caution": "Some of these results are doubtful; see the notes after them.", "structure": {"cell": {"a": 5.457, "c": 10.252}, "sites": [["Cu", "4d", 0, 0.5, 0.25], ["Cd", "2a", 0, 0, 0], ["Si", "2b", 0, 0, 0.5], ["S", "8i", 0.2186, 0.2186, 0.3705]], "relaxed_in": "r²SCAN", "starting_structure": "a calculated one from the Alexandria database"}, "values": {"net_doping_per_cm3": [1e+18, 1e+19, 1e+20, 1e+21], "seebeck_coefficient_microvolt_per_K": {"300 K": [-305, -130, -35, null], "600 K": [-396, -207, -70, null], "900 K": [-453, -260, -105, null]}, "seebeck_coefficient_with_scattering_by_density_of_states_microvolt_per_K": {"300 K": [-255, -91, -14, null], "600 K": [-342, -156, -30, null], "900 K": [-393, -202, -48, null]}, "seebeck_coefficient_by_axis_microvolt_per_K": {"a": {"300 K": [-306, -130, -36, null], "600 K": [-397, -208, -71, null], "900 K": [-455, -262, -108, null]}, "c": {"300 K": [-304, -128, -34, null], "600 K": [-394, -205, -67, null], "900 K": [-450, -257, -100, null]}}, "conductivity_over_relaxation_time_1e18_per_ohm_m_s": {"300 K": [0.12, 1.1, 9.2, null], "600 K": [0.11, 1.1, 9.0, null], "900 K": [0.1, 1.0, 8.7, null]}, "conductivity_over_relaxation_time_by_axis_1e18_per_ohm_m_s": {"a": {"300 K": [0.12, 1.2, 10, null], "600 K": [0.12, 1.1, 9.7, null], "900 K": [0.11, 1.1, 9.4, null]}, "c": {"300 K": [0.1, 1.0, 7.8, null], "600 K": [0.097, 0.94, 7.6, null], "900 K": [0.089, 0.87, 7.2, null]}}, "fermi_level_above_the_conduction_band_bottom_eV": {"300 K": [-0.02, 0.06, 0.3, null], "600 K": [-0.11, 0.03, 0.29, null], "900 K": [-0.21, -0.02, 0.27, null]}, "conductivity_mass_in_electron_masses": {"300 K": [0.24, 0.25, 0.3, null], "600 K": [0.25, 0.26, 0.31, null], "900 K": [0.27, 0.28, 0.33, null]}, "seebeck_mass_in_electron_masses": {"300 K": [0.23, 0.23, 0.25, null], "600 K": [0.23, 0.24, 0.26, null], "900 K": [0.24, 0.25, 0.28, null]}, "highest_power_factor_over_relaxation_time_1e10_W_per_m_K2_s": {"300 K": 1.9, "600 K": 5.2, "900 K": 13}, "doping_at_that_power_factor_per_cm3": {"300 K": 9e+18, "600 K": 3e+19, "900 K": 3e+20}, "seebeck_coefficient_at_that_power_factor_microvolt_per_K": {"300 K": -135, "600 K": -137, "900 K": -78}, "with_a_coefficient_of_at_least_100_microvolt_per_K": {"highest_power_factor_over_relaxation_time_1e10_W_per_m_K2_s": {"900 K": 9.6}, "doping_at_that_power_factor_per_cm3": {"900 K": 7e+19}, "seebeck_coefficient_at_that_power_factor_microvolt_per_K": {"900 K": -125}}, "gap_of_these_bands_eV": 2.3}, "ground_state": {"method": "r²SCAN", "program": "dft", "energy_above_hull_meV_per_atom": 0, "magnetic_order": "none"}, "notes_on_the_results": {"notes": ["The bands are r²SCAN's, corrected by a fit to HSE06's own levels at 51 k-points. Near the edges the fit misses a point that is left out of it by about 8 meV, on average.", "The bands have a gap of 2.30 eV, against a gap of 1.38 eV in r²SCAN with spin–orbit coupling.", "Within 0.3 eV of their bottom, the conduction bands have minima at Γ (one valley). Near the valence band's top the fit misses one of HSE06's own levels by 46 meV.", "A null Seebeck coefficient at one doping is where the Fermi level would lie over 0.5 eV beyond the gap, which wasn't calculated.", "The highest power factor is sought among the dopings of 10¹⁷ to 10²¹ per cm³ that give the coefficient the carriers' own sign, and leave the Fermi level within 0.5 eV of the gap. At 900 K it is still rising at one of those limits. At 900 K its coefficient is under 100 μV/K in size, so the carriers' own conduction of heat would leave a poor thermoelectric."]}, "run_times": {"this_property": ["r²SCAN+SOC single point with band energies, 3 runs (8 atoms, 75 k-points): from 10 s (bands at 30 k-points) to 22 s (bands at 99 k-points) on 16 vCPUs (AMD EPYC), summing to 50 s.", "r²SCAN+SOC single point with band energies, 3 runs (8 atoms, 75 k-points): from 14 s (bands at 8 k-points) to 19 s (bands at 16 k-points) on 4 vCPUs (AMD EPYC), summing to 50 s.", "Gaussian-process model of a hybrid's correction to the bands, 3 runs: 2 to 3 s each on 4 vCPUs (AMD EPYC), summing to 7 s.", "HSE06+SOC single point with band energies, 2 runs (8 atoms, 3×3×3 k-mesh, light settings): 64 s (bands at 20 k-points) and 79 s (bands at 25 k-points) on 16 vCPUs (AMD EPYC).", "BoltzTraP2, band interpolation and Boltzmann transport (8 atoms, 12 bands, 192 irreducible k-points): 8 s on 4 vCPUs (AMD EPYC).", "BoltzTraP2, band interpolation and search for valleys (8 atoms, 12 bands, 192 irreducible k-points): 5 s on 4 vCPUs (AMD EPYC).", "Together these used 56 vCPU-minutes."]}}